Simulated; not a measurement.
{"series": "recombinative desorption, as the face changes (reaction: F* + H* → HF(g); crystal: Si; cover of the other sites: none)", "what_changes": "the face", "about": "These values are gathered from the members' own records, and the series may have further members that aren't given here. A pair of members is compared in the methods that have both. The methods disagree on it if two put it in opposite orders, each by more than any stated margin, and it's otherwise too close to tell if one is within that margin. Signs are counted likewise. A percentage is null where the mean size is within the margin. Agreement between methods doesn't show that they're right.", "quantities": [{"quantity": "the largest rise on the whole way from the reactants to the products, any desorption included, in eV", "methods_and_checks": ["Plane-wave PAW DFT on slabs in the DFT code, with no zero-point terms. A learned potential proposed the structures, r²SCAN+rVV10 converged them, and any other method is a single point on those. This sort of step missed our check against measurements. Against 6 measured barriers to the desorption of H₂ from Si, Ge and diamond, and of HCl and HBr from Ge, with zero-point terms added and the lowest of our mechanisms for each, r²SCAN+rVV10 was off by 0.33 eV on average (15% of their mean size), and too high in 4. On the same structures the error was 0.34 eV (15%) in HSE06-D3(BJ), 0.43 eV (19%) in rev-vdW-DF2, 0.49 eV (21%) in RPBE. Of 8 differences over 0.3 eV between those cases, r²SCAN+rVV10 had the right sign in 8, and was off by 0.63 eV (39%) on average. Most of the references rest on desorption peaks with an assumed prefactor, and are uncertain by about 15%. The largest misses, on diamond, are each for one mechanism. RPBE has no dispersion term, so can put a state that dispersion binds, as it does a large adsorbed molecule, far too high. The methods' agreement is therefore also counted without it."], "members": [{"member": "(001)-2×1, at the two atoms of one dimer (Si–F and Si–H)", "note": "No saddle was found. Its own record lists a doubt.", "r²SCAN+rVV10": 3.11, "HSE06-D3(BJ)": 2.89, "rev-vdW-DF2": 2.81, "RPBE": 2.53}, {"member": "(111)-2×2 with adatoms, at an adatom and the nearest rest atom (Si–F and Si–H)", "r²SCAN+rVV10": 2.97, "HSE06-D3(BJ)": 2.89, "rev-vdW-DF2": 2.67, "RPBE": 2.64}], "agreement": {"margin": 0.03, "all methods but RPBE": {"on_each_member's_sign": {"agree": 2, "disagree": 0}, "on_each_pair's_order": {"agree": 0, "disagree": 0, "too_close_to_tell": 1}}, "all methods": {"on_each_member's_sign": {"agree": 2, "disagree": 0}, "on_each_pair's_order": {"agree": 0, "disagree": 1}}, "HSE06-D3(BJ) against r²SCAN+rVV10": {"on_each_member's_sign": {"agree": 2, "disagree": 0}, "on_each_pair's_order": {"agree": 0, "disagree": 0, "too_close_to_tell": 1}, "mean_difference": -0.15, "mean_absolute_difference_as_percent_of_the_mean_size": 4.9, "mean_absolute_difference_in_changes_between_members_as_percent_of_their_mean_size": 100.0}, "rev-vdW-DF2 against r²SCAN+rVV10": {"on_each_member's_sign": {"agree": 2, "disagree": 0}, "on_each_pair's_order": {"agree": 1, "disagree": 0}, "mean_difference": -0.3, "mean_absolute_difference_as_percent_of_the_mean_size": 9.9, "mean_absolute_difference_in_changes_between_members_as_percent_of_their_mean_size": 0.0}, "RPBE against r²SCAN+rVV10": {"on_each_member's_sign": {"agree": 2, "disagree": 0}, "on_each_pair's_order": {"agree": 0, "disagree": 1}, "mean_difference": -0.455, "mean_absolute_difference_as_percent_of_the_mean_size": 15.0, "mean_absolute_difference_in_changes_between_members_as_percent_of_their_mean_size": 178.6}}}, {"quantity": "the reaction energy, in eV", "methods_and_checks": ["Plane-wave PAW DFT on slabs in the DFT code, with no zero-point terms. A learned potential proposed the structures, r²SCAN+rVV10 converged them, and any other method is a single point on those. This sort of step missed our check against measurements. Against 6 measured barriers to the desorption of H₂ from Si, Ge and diamond, and of HCl and HBr from Ge, with zero-point terms added and the lowest of our mechanisms for each, r²SCAN+rVV10 was off by 0.33 eV on average (15% of their mean size), and too high in 4. On the same structures the error was 0.34 eV (15%) in HSE06-D3(BJ), 0.43 eV (19%) in rev-vdW-DF2, 0.49 eV (21%) in RPBE. Of 8 differences over 0.3 eV between those cases, r²SCAN+rVV10 had the right sign in 8, and was off by 0.63 eV (39%) on average. Most of the references rest on desorption peaks with an assumed prefactor, and are uncertain by about 15%. The largest misses, on diamond, are each for one mechanism. RPBE has no dispersion term, so can put a state that dispersion binds, as it does a large adsorbed molecule, far too high. The methods' agreement is therefore also counted without it."], "members": [{"member": "(001)-2×1, at the two atoms of one dimer (Si–F and Si–H)", "note": "Its own record lists a doubt.", "r²SCAN+rVV10": 3.11, "HSE06-D3(BJ)": 2.89, "rev-vdW-DF2": 2.81, "RPBE": 2.53}, {"member": "(111)-2×2 with adatoms, at an adatom and the nearest rest atom (Si–F and Si–H)", "r²SCAN+rVV10": 2.97, "HSE06-D3(BJ)": 2.89, "rev-vdW-DF2": 2.67, "RPBE": 2.48}], "agreement": {"margin": 0.03, "all methods but RPBE": {"on_each_member's_sign": {"agree": 2, "disagree": 0}, "on_each_pair's_order": {"agree": 0, "disagree": 0, "too_close_to_tell": 1}}, "all methods": {"on_each_member's_sign": {"agree": 2, "disagree": 0}, "on_each_pair's_order": {"agree": 0, "disagree": 0, "too_close_to_tell": 1}}, "HSE06-D3(BJ) against r²SCAN+rVV10": {"on_each_member's_sign": {"agree": 2, "disagree": 0}, "on_each_pair's_order": {"agree": 0, "disagree": 0, "too_close_to_tell": 1}, "mean_difference": -0.15, "mean_absolute_difference_as_percent_of_the_mean_size": 4.9, "mean_absolute_difference_in_changes_between_members_as_percent_of_their_mean_size": 100.0}, "rev-vdW-DF2 against r²SCAN+rVV10": {"on_each_member's_sign": {"agree": 2, "disagree": 0}, "on_each_pair's_order": {"agree": 1, "disagree": 0}, "mean_difference": -0.3, "mean_absolute_difference_as_percent_of_the_mean_size": 9.9, "mean_absolute_difference_in_changes_between_members_as_percent_of_their_mean_size": 0.0}, "RPBE against r²SCAN+rVV10": {"on_each_member's_sign": {"agree": 2, "disagree": 0}, "on_each_pair's_order": {"agree": 1, "disagree": 0}, "mean_difference": -0.535, "mean_absolute_difference_as_percent_of_the_mean_size": 17.6, "mean_absolute_difference_in_changes_between_members_as_percent_of_their_mean_size": 64.3}}}]}